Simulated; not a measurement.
{"formula": "Ca(OH)Cl", "space_group": "P6_3mc", "property": "point defect", "of": {"defect": "O on Cl's site"}, "method": {"name": "DD-RSH-CAM supercell at one k-point, with the atoms held where r²SCAN left them after a search in PBEsol, and corrected for its size", "program": "VASP 6.6.1, with our DFT code for the band gap and the permittivities, and pydefect 0.10.1 for the correction"}, "notes": ["The remaining notes are on the crystal's structure and ground state.", "The gap in r²SCAN is typically 20 to 30% too narrow, by our tests."], "caution": "Some of these results are doubtful; see the notes after them.", "values": {"host_band_gap_eV": 8.94, "stable_charges": null, "transition_levels": [{"charges": "+3/+1", "above_valence_band_eV": null, "below_conduction_band_eV": null}, {"charges": "+1/0", "above_valence_band_eV": null, "below_conduction_band_eV": null}, {"charges": "0/-1", "above_valence_band_eV": 4.41, "below_conduction_band_eV": 4.52}]}, "structure": {"cell": {"a": 3.866, "c": 9.81}, "sites": [["Ca", "2b", "1/3", "2/3", 0], ["O", "2a", 0, 0, 0.0667], ["H", "2a", 0, 0, 0.1652], ["Cl", "2b", "1/3", "2/3", 0.3164]], "relaxed_in": "r²SCAN", "starting_structure": "a calculated one from the Materials Project"}, "ground_state": {"method": "r²SCAN", "program": "our DFT code", "energy_above_hull_meV_per_atom": 0, "magnetic_order": "none"}, "notes_on_the_results": {"notes": ["Charges from +3 to −1 were calculated, in a supercell of 56 atoms whose images lie 10.2 Å apart. There, at one mean-value k-point, away from Γ, VASP relaxed about 34 defect structures with PBEsol, and then, with r²SCAN, the best at each charge that the defect held. A relaxation stops, often at its first step in the second functional, once it is predicted to gain under 4 meV more in the first or 8 meV in the second, and that gain is counted. One that runs out of steps may have up to 50 meV left. The size correction (after Kumagai and Oba) uses a static permittivity of 6.2 to 7.0 by axis.", "VASP then ran DD-RSH-CAM on five of the defect's structures and on the perfect cell, with the atoms held. Those are the states that were stable in r²SCAN or might become so, and the hybrid hasn't tested any other charge. The valence-band top is the perfect cell's highest level, moved by r²SCAN's step from its k-point to the true top, and the gap of 8.9 eV is DD-RSH-CAM's by our DFT code. DD-RSH-CAM's share of exact exchange falls from 100% at short range to 36% at long range, which is the inverse of the crystal's electronic permittivity, and is half way between at 0.4 Å.", "The level (0/−1) lies 4.41 eV above the valence-band top and 4.52 eV below the conduction-band bottom.", "At a charge of −1, it has 4 Ca at 2.23 to 2.34 Å, where Cl had 3 H at 2.68 Å and 4 Ca at 2.87 to 3.10 Å (of which 3 H are now 3.10 Å away), and lies 0.3 Å off the site, and one Ca atom has moved 1.2 Å towards the defect's site. At a charge of 0, with one unpaired electron and 97% of the atoms' spin on one O, it has 3 Ca at 2.41 Å and 3 O at 2.91 Å, where Cl had 3 H at 2.68 Å and 4 Ca at 2.87 to 3.10 Å (of which 1 Ca is now 3.92 Å away and 3 H are now 3.04 Å away), and lies 0.6 Å off the site. At a charge of +1, it has 1 O at 1.48 Å and 2 Ca at 2.22 Å, where Cl had 3 H at 2.68 Å and 4 Ca at 2.87 to 3.10 Å (of which 2 Ca are now 3.27 to 5.23 Å away and 3 H are now 3.50 to 4.45 Å away), and lies 2.1 Å off the site. At a charge of +3, it has 1 Cl at 1.53 Å, 2 H at 2.68 to 2.76 Å and 2 Ca at 2.73 to 2.91 Å, where Cl had 3 H at 2.68 Å and 4 Ca at 2.87 to 3.10 Å (of which 2 Ca are now 3.20 to 3.62 Å away and 1 H is now 3.23 Å away), and lies 0.6 Å off the site, and one Cl atom has moved 2.3 Å towards the defect's site, and one Cl and one O have formed a bond of 1.74 Å.", "At a charge of +2, DD-RSH-CAM leaves a force of 2.5 eV/Å, net of any in the perfect cell, on an atom of a localised state that misses being stable by 0.16 eV, so that state might gain up to some tenths of an eV by relaxing.", "Where this defect's charge is +3, +2, +1 or −1, an atom has left its site, or a carrier lies some way off, so the defect has no clear centre. The size correction's point charge is then put at whichever of several places, among the defect's parts, makes the correction largest. One point charge describes so extended a defect only roughly, so those energies and their levels are less sure.", "At a charge of +1 at least one starting structure didn't settle, or rearranged the whole cell, and is left out.", "No charge more positive than +3 was calculated, though it may reach one, so a level may be missing. At a charge of +1 it has moved so far that it is really an interstitial beside a vacancy. Only the nearest neighbours are listed, so longer bonds may be left out.", "In the study in r²SCAN, the last hole at a charge of +3 is bound hardly more deeply, if at all, than one that traps itself in the perfect crystal, which gains 0.86 eV with its self-interaction avoided. So it may belong or pass to the host, and that charge may not be stable. In our tests on nine oxides of Zn, Cd or main-group metals, DD-RSH-CAM's gap was always wider than the measured one, by 0.7 eV on average. So this gap may be too wide, and levels may lie nearer one edge or both than is given.", "At positive charges the search also started with this O bonded to a neighbouring atom. Where that left a charge with several likely forms, r²SCAN relaxed each, and chose among them. A lower form that none of the starts leads to isn't ruled out.", "With two or more holes, this defect may have a lower structure than the search found, since the atoms around it can then bond or move in more ways than were tried. So the values that this is likeliest to change aren't given, and the others are for the structures that were found."], "on_the_method": {"known_error": "This sort of defect wasn't checked systematically, but donors' levels deeper than 0.1 eV were 0.4 eV from measured ones on average, and anion vacancies' 0.2 eV."}}, "run_times": {"this_property": ["Our DFT code, r²SCAN DFPT permittivity and Born charges with their ground state (8 atoms, 108 k-points, further k-points of its own for the field's response): 13 s on 4 vCPUs (AMD EPYC).", "Our DFT code, RPA@r²SCAN dielectric matrix at one q-point with its ground state (8 atoms, 4 k-points, 1,139 empty bands, 150 eV screening cutoff): 5 s on 16 vCPUs (AMD EPYC).", "Our DFT code, DD-RSH-CAM single point (8 atoms, 50 k-points): 16 s on 16 vCPUs (Intel Xeon).", "Our DFT code, DD-RSH-CAM's screened stand-in single point with band energies (8 atoms, 50 k-points, bands at 1 k-point): 9 s on 16 vCPUs (AMD EPYC).", "Our DFT code, r²SCAN single point (8 atoms, 108 k-points): 7 s on 4 vCPUs (Intel Xeon).", "Our DFT code, HSE06 single point with band energies (8 atoms, 50 k-points, bands at 1 k-point): 7 s on 16 vCPUs (AMD EPYC).", "Our DFT code, r²SCAN single point with band energies (8 atoms, 192 k-points, bands at 4 k-points): 8 s on 4 vCPUs (Intel Xeon).", "Our DFT code, r²SCAN DFPT Γ-point phonons, permittivity and Born charges with their ground state (8 atoms, 108 k-points, further k-points of its own for the field's response): 23 s on 4 vCPUs (AMD EPYC).", "pydefect, finite-size charge corrections, 41 runs: 1 to 5 s each on 4 vCPUs, summing to 1.7 min.", "Its runs, timed or not, include those on the perfect crystal, and the semilocal search for the defect's structures."]}}